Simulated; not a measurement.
{"formula": "BiMn2O5", "space_group": "Pbam", "property": "the elastic constants, and the bulk, shear and Young's moduli", "method": {"name": "small strains, starting from the crystal as relaxed in BEEF-vdW", "program": "VASP 6.6.1", "run_in": "BEEF-vdW", "as_run": ["VASP strained the relaxed crystal, in BEEF-vdW."], "by_quantity": ["bulk modulus: BEEF-vdW, Hill's mean"], "in_general": "The cell is strained slightly along each independent direction, its atoms are relaxed, and the elastic constants are read from the stresses, in the ground state's own method and magnetic order. The moduli are Hill's means for a dense polycrystal at 0 K. They say how a perfect crystal gives at first, and nothing of when it yields or breaks. Our DFT code, VASP or ABINIT gives the forces and stresses, and our own scripts fit the constants to them. Outside our DFT code they also relax the atoms, and they correct VASP's stress for its cutoff."}, "notes": ["VASP strained the relaxed crystal, in BEEF-vdW."], "structure": {"cell": {"a": 7.672, "b": 8.653, "c": 5.807}, "sites": [["Bi", "4g", 0.1583, 0.3327, 0], ["Mn", "4e", 0, 0, 0.261], ["Mn", "4h", 0.0959, 0.648, 0.5], ["O", "4f", 0, 0.5, 0.2859], ["O", "4g", 0.1531, 0.0545, 0], ["O", "4h", 0.1449, 0.0721, 0.5], ["O", "8i", 0.1099, 0.7985, 0.2543]], "relaxed_in": "BEEF-vdW", "starting_structure": "a measured one from the Crystallography Open Database"}, "values": {"bulk_modulus_in_GPa": 123, "shear_modulus_in_GPa": 65, "Young's_modulus_in_GPa": 166}, "notes_on_the_results": {"notes": ["Elastic constants in GPa (atoms relaxed under strains of about 1%, x along a and y in the plane of a and b): C₁₁ = 140, C₁₂ = 92.5, C₁₃ = 68.5, C₂₂ = 269, C₂₃ = 100, C₃₃ = 245, C₄₄ = 70.9, C₅₅ = 69.3, C₆₆ = 62.6.", "A polycrystal, by Hill's mean: bulk modulus 123 GPa, shear modulus 65.1 GPa, Young's modulus 166 GPa, Poisson's ratio 0.28."]}, "run_times": {"this_calculation": ["The learned potential PET-OMat, finite-difference Hessian to precondition DFT's relaxation, 7 runs (64 atoms): 21 to 31 s each on 4 vCPUs (AMD EPYC), summing to 3.3 min.", "VASP, BEEF-vdW relaxation in a fixed cell for the elastic constants, 7 runs (64 atoms, 36 k-points, spin-polarised): from 86 min (3 steps) to 4.0 h (7 steps) on 32 vCPUs, summing to 18 h.", "Together these used 571 vCPU-hours."]}}